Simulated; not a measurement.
{"formula": "Mn3GeCl8", "space_group": "R-3m", "property": "relaxed structure and formation energy", "method": {"name": "r²SCAN+U+rVV10 (U = 1.7 eV on Mn)", "program": "dft", "known_error": "On oxides and halides with a U in our tests, it missed measured formation enthalpies by 0.03 eV per atom and volumes by 2% on average. Its competing phases and elements may have used any of our builds. Put on one zero, their energies agreed within 0.13 meV per atom in nine of ten, but about one magnetic run in fifty ended in another state."}, "notes": ["A learned potential took the relaxation's first steps, and DFT finished it. No distortion of lower symmetry was looked for, except any that an order of spins or orbitals brings, so the crystal may be unstable against one.", "The hull is built from a list of measured and predicted phases of these elements, in the same method. Most of those were relaxed by a learned potential and then loosely by DFT, which in a few left the potential's cell as it was.", "The energies of the metals with a U, and of O₂, F₂ and Cl₂, each have a shift that is fitted to measured formation enthalpies.", "A label such as Cl1 counts that element's sites, in the structure's order.", "The formation energy is relative to Mn's fitted energy, diamond Ge and Cl₂'s fitted energy.", "Its gap is called direct or indirect in the zone of the magnetic cell, which is twice as large as the crystal's primitive cell and folds its bands.", "In our tests on five chlorides and bromides, the gap in r²SCAN with a U was up to 1.5 eV too narrow.", "r²SCAN+U+rVV10 can choose the wrong magnetic order, or give one to a crystal that really has none."], "structure": {"cell": {"a": 7.492, "c": 17.425}, "sites": [["Mn", "9d", 0.5, 0, 0.5], ["Ge", "3b", 0, 0, 0.5], ["Cl", "6c", 0, 0, 0.2461], ["Cl", "18h", 0.1603, 0.8397, 0.0859]], "relaxed_in": "r²SCAN+U+rVV10 (U = 1.7 eV on Mn)", "before_relaxation": {"source": "a calculated one from the Alexandria database", "space_group": "C2/m", "cell": {"a": 13.073, "b": 7.548, "c": 7.79, "beta": 124.84}, "sites": [["Mn", "2a", 0, 0, 0], ["Mn", "4e", 0.25, 0.25, 0], ["Ge", "2b", 0, 0.5, 0], ["Cl", "4i", 0.2401, 0, 0.2151], ["Cl", "4i", 0.2514, 0, 0.7807], ["Cl", "8j", 0.0122, 0.239, 0.7807]]}}, "values": {"formation_energy_eV_per_atom": -1.422, "energy_above_hull_meV_per_atom": 26, "band_gap_eV": 3.68, "gap_is_direct": false, "least_direct_gap_eV": 3.8, "density_g_per_cm3": 3.06, "volume_Å3_per_atom": 23.53, "magnetic_order": "antiferromagnetic", "kind_of_order_is_decided_in_this_method": true, "net_moment_μB_per_formula_unit": 0.0, "dimensions_of_bonding": 2, "is_polar": false, "nearest_neighbours_Å": {"Mn–Cl": 2.55, "Ge–Cl": 2.65}, "neighbours": {"Mn": "6 Cl (4 at 2.55 and 2 at 2.57 Å) [MnCl₆ octahedron, angles 86 to 94°]", "Ge": "6 Cl at 2.65 Å [GeCl₆ octahedron, angles 86 to 94°]", "Cl1": "3 Mn at 2.57 Å", "Cl2": "2 Mn at 2.55 Å and 1 Ge at 2.65 Å"}, "shortest_distances_of_other_pairs_Å": {"Mn–Mn": 3.75, "Mn–Ge": 3.75}, "lowest_mixture_of_other_formulas": [{"formula": "MnCl2", "space_group": "R-3m", "share_of_atoms": 0.75, "formation_energy_eV_per_atom": -1.635, "structure_is_from": "the Materials Project"}, {"formula": "GeCl4", "space_group": "P2_1/c", "share_of_atoms": 0.208, "formation_energy_eV_per_atom": -1.065, "structure_is_from": "the Materials Project"}, {"formula": "Ge", "share_of_atoms": 0.042}], "energy_above_that_mixture_meV_per_atom": 26}, "notes_on_the_results": {"notes": ["The crystal's relaxation began in space group C2/m with 12 atoms in the primitive cell, and ended within 0.03 Å of the higher symmetry of space group R-3m.", "Through its 6 Cl, Mn shares edges with 4 Mn and 2 Ge. Through its 6 Cl, Ge shares edges with 6 Mn.", "The strongest bonds, judged by their lengths, form layers, and the shortest contact between those is Cl–Cl at 3.65 Å.", "No other structure of this formula was found to lie lower.", "Occupations of the d shells' natural orbitals, out of 1 for each spin, with U = 1.7 eV on Mn: Mn, majority 1.00 × 5 and minority 0.10, 0.09, 0.03, 0.02 × 2."]}, "run_times": {"relaxation_and_ground_state": ["The learned potential PET-OMat, first guess at the structure, which DFT may not use (12 atoms): 12 s on 4 vCPUs (Intel Xeon).", "r²SCAN+U+rVV10 single point, 6 runs (12 atoms, spin-polarised): from 10 s (24 k-points, light settings) to 13 s (32 k-points, light settings) on 4 vCPUs (AMD EPYC), summing to 72 s.", "r²SCAN+U+rVV10 single point, 10 runs (spin-polarised, light settings): from 7 s (24 atoms, 15 k-points) to 16 s (24 atoms, 18 k-points) on 16 vCPUs (AMD EPYC), summing to 1.7 min.", "r²SCAN+U+rVV10 relaxation, 7 runs (spin-polarised): from 8 s (12 atoms, 36 k-points, 2 steps) to 22 s (24 atoms, 72 k-points, 2 steps) on 16 vCPUs (AMD EPYC), summing to 1.8 min.", "r²SCAN+U+rVV10 single point with band energies, 2 runs (24 atoms, 72 k-points, spin-polarised): 45 s (bands at 58 k-points) and 68 s (bands at 61 k-points) on 16 vCPUs (AMD EPYC).", "Together these used 92 vCPU-minutes."]}}